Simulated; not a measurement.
{"series": "Ions by the loss of F from Ta(NtBu)Fₙ, in the gas", "what_changes": "the number of F ligands, n", "about": "These values are gathered from the members' own records, and the series may have further members that aren't given here. A pair of members is compared in the methods that have both. The methods disagree on it if two put it in opposite orders, each by more than any stated margin, and it's otherwise too close to tell if one is within that margin. Signs are counted likewise. A percentage is null where the mean size is within the margin. Agreement between methods doesn't show that they're right.", "quantities": [{"quantity": "the threshold at 0 K of dissociative attachment, with the electron on what is lost, in eV", "methods_and_checks": ["A threshold is the least energy that an electron has to bring for the parts at rest, with no barrier or resonance calculated, and a negative one means that the step gives out energy. Single points in PySCF, in a triple-zeta basis with diffuse functions (quadruple zeta for CCSD(T)), on ωB97X-D3(BJ) structures, with a shared spin–orbit shift and, unless the value is vertical, zero-point energy. A member may never have been made. Each ion has the lowest form that any start reached. Other isomers weren't searched for, and may lie lower. Thresholds of attachment aren't checked against measurements."], "members": [{"member": "e⁻ + Ta(NtBu)F → Ta(NtBu) + F⁻", "note": "In ωB97M-V, Ta(NtBu)F is a mixture of spins (⟨S²⟩ is 0.31, against 0.00 for a pure singlet), and no energy is corrected for that.", "ωB97M-V": 2.81, "PBE0-D3(BJ)": 2.9, "r²SCAN-D4": 3.11, "B2GP-PLYP-D3(BJ)": 2.71, "CCSD(T)": 2.75}, {"member": "e⁻ + Ta(NtBu)F2 → Ta(NtBu)F + F⁻", "note": "In ωB97M-V, Ta(NtBu)F is a mixture of spins (⟨S²⟩ is 0.31, against 0.00 for a pure singlet), and no energy is corrected for that.", "ωB97M-V": 3.23, "PBE0-D3(BJ)": 3.32, "r²SCAN-D4": 3.46, "B2GP-PLYP-D3(BJ)": 3.27}, {"member": "e⁻ + Ta(NtBu)F3 → Ta(NtBu)F2 + F⁻", "ωB97M-V": 3.14, "PBE0-D3(BJ)": 3.15, "r²SCAN-D4": 3.24, "B2GP-PLYP-D3(BJ)": 3.15}], "agreement": {"margin": 0.05, "all methods": {"on_each_member's_sign": {"agree": 3, "disagree": 0}, "on_each_pair's_order": {"agree": 3, "disagree": 0}}, "PBE0-D3(BJ) against ωB97M-V": {"on_each_member's_sign": {"agree": 3, "disagree": 0}, "on_each_pair's_order": {"agree": 3, "disagree": 0}, "mean_difference": 0.0633, "mean_absolute_difference_as_percent_of_the_mean_size": 2.1, "mean_absolute_difference_in_changes_between_members_as_percent_of_their_mean_size": 19.0}, "r²SCAN-D4 against ωB97M-V": {"on_each_member's_sign": {"agree": 3, "disagree": 0}, "on_each_pair's_order": {"agree": 3, "disagree": 0}, "mean_difference": 0.21, "mean_absolute_difference_as_percent_of_the_mean_size": 6.9, "mean_absolute_difference_in_changes_between_members_as_percent_of_their_mean_size": 47.6}, "B2GP-PLYP-D3(BJ) against ωB97M-V": {"on_each_member's_sign": {"agree": 3, "disagree": 0}, "on_each_pair's_order": {"agree": 3, "disagree": 0}, "mean_difference": -0.0167, "mean_absolute_difference_as_percent_of_the_mean_size": 1.6, "mean_absolute_difference_in_changes_between_members_as_percent_of_their_mean_size": 33.3}}}, {"quantity": "the threshold at 0 K of dissociative ionisation, in eV", "methods_and_checks": ["A threshold is the least energy that an electron has to bring for the parts at rest, with no barrier or resonance calculated, and a negative one means that the step gives out energy. Single points in PySCF, in a triple-zeta basis with diffuse functions (quadruple zeta for CCSD(T)), on ωB97X-D3(BJ) structures, with a shared spin–orbit shift and, unless the value is vertical, zero-point energy. A member may never have been made. Each ion has the lowest form that any start reached. Other isomers weren't searched for, and may lie lower. The check that follows covers only the members that are marked as within it. On 16 measured thresholds of dissociative ionisation (of halomethanes, three hydrides and three carbonyls), ωB97M-V is off by a mean of 0.25 eV (2.1%), which passes the limit of 3% that was set beforehand, as do its trends."], "members": [{"member": "e⁻ + Ta(NtBu)F → Ta(NtBu)⁺ + F + 2 e⁻", "note": "The methods disagree on the spin of Ta(NtBu)⁺: the triplet is lower in PBE0-D3(BJ) and r²SCAN-D4, by up to 0.06 eV. The relaxed Ta(NtBu)⁺ is taken as the singlet in every method. In ωB97M-V, Ta(NtBu)F is a mixture of spins (⟨S²⟩ is 0.31, against 0.00 for a pure singlet), and no energy is corrected for that. Its own record has more doubts.", "ωB97M-V": 13.03, "PBE0-D3(BJ)": 12.86, "r²SCAN-D4": 13.03, "B2GP-PLYP-D3(BJ)": 12.84, "CCSD(T)": 13.06}, {"member": "e⁻ + Ta(NtBu)F2 → Ta(NtBu)F⁺ + F + 2 e⁻", "ωB97M-V": 13.76, "PBE0-D3(BJ)": 13.54, "r²SCAN-D4": 13.7, "B2GP-PLYP-D3(BJ)": 13.58}, {"member": "e⁻ + Ta(NtBu)F3 → Ta(NtBu)F2⁺ + F + 2 e⁻", "ωB97M-V": 14.36, "PBE0-D3(BJ)": 14.18, "r²SCAN-D4": 14.32, "B2GP-PLYP-D3(BJ)": 14.25}], "agreement": {"margin": 0.05, "all methods": {"on_each_member's_sign": {"agree": 3, "disagree": 0}, "on_each_pair's_order": {"agree": 3, "disagree": 0}}, "PBE0-D3(BJ) against ωB97M-V": {"on_each_member's_sign": {"agree": 3, "disagree": 0}, "on_each_pair's_order": {"agree": 3, "disagree": 0}, "mean_difference": -0.19, "mean_absolute_difference_as_percent_of_the_mean_size": 1.4, "mean_absolute_difference_in_changes_between_members_as_percent_of_their_mean_size": 3.8}, "r²SCAN-D4 against ωB97M-V": {"on_each_member's_sign": {"agree": 3, "disagree": 0}, "on_each_pair's_order": {"agree": 3, "disagree": 0}, "mean_difference": -0.0333, "mean_absolute_difference_as_percent_of_the_mean_size": 0.2, "mean_absolute_difference_in_changes_between_members_as_percent_of_their_mean_size": 4.5}, "B2GP-PLYP-D3(BJ) against ωB97M-V": {"on_each_member's_sign": {"agree": 3, "disagree": 0}, "on_each_pair's_order": {"agree": 3, "disagree": 0}, "mean_difference": -0.16, "mean_absolute_difference_as_percent_of_the_mean_size": 1.2, "mean_absolute_difference_in_changes_between_members_as_percent_of_their_mean_size": 6.0}}}, {"quantity": "the threshold at 0 K of dissociative attachment, with the electron on what remains, in eV", "methods_and_checks": ["A threshold is the least energy that an electron has to bring for the parts at rest, with no barrier or resonance calculated, and a negative one means that the step gives out energy. Single points in PySCF, in a triple-zeta basis with diffuse functions (quadruple zeta for CCSD(T)), on ωB97X-D3(BJ) structures, with a shared spin–orbit shift and, unless the value is vertical, zero-point energy. A member may never have been made. Each ion has the lowest form that any start reached. Other isomers weren't searched for, and may lie lower. Thresholds of attachment aren't checked against measurements."], "members": [{"member": "e⁻ + Ta(NtBu)F → Ta(NtBu)⁻ + F", "note": "In ωB97M-V, Ta(NtBu)F is a mixture of spins (⟨S²⟩ is 0.31, against 0.00 for a pure singlet), and no energy is corrected for that. In the reference determinant of CCSD(T), Ta(NtBu)⁻ is a mixture of spins (⟨S²⟩ is 2.20, against 2.00 for a pure triplet), which makes CCSD(T) and B2GP-PLYP-D3(BJ) less sure.", "ωB97M-V": 5.74, "PBE0-D3(BJ)": 5.57, "r²SCAN-D4": 5.77, "B2GP-PLYP-D3(BJ)": 5.84, "CCSD(T)": 5.6}, {"member": "e⁻ + Ta(NtBu)F2 → Ta(NtBu)F⁻ + F", "ωB97M-V": 5.22, "PBE0-D3(BJ)": 5.34, "r²SCAN-D4": 5.56, "B2GP-PLYP-D3(BJ)": 5.33}, {"member": "e⁻ + Ta(NtBu)F3 → Ta(NtBu)F2⁻ + F", "ωB97M-V": 5.01, "PBE0-D3(BJ)": 5.06, "r²SCAN-D4": 5.28, "B2GP-PLYP-D3(BJ)": 5.09}], "agreement": {"margin": 0.05, "all methods": {"on_each_member's_sign": {"agree": 3, "disagree": 0}, "on_each_pair's_order": {"agree": 3, "disagree": 0}}, "PBE0-D3(BJ) against ωB97M-V": {"on_each_member's_sign": {"agree": 3, "disagree": 0}, "on_each_pair's_order": {"agree": 3, "disagree": 0}, "mean_difference": 0.0, "mean_absolute_difference_as_percent_of_the_mean_size": 2.1, "mean_absolute_difference_in_changes_between_members_as_percent_of_their_mean_size": 39.7}, "r²SCAN-D4 against ωB97M-V": {"on_each_member's_sign": {"agree": 3, "disagree": 0}, "on_each_pair's_order": {"agree": 3, "disagree": 0}, "mean_difference": 0.213, "mean_absolute_difference_as_percent_of_the_mean_size": 4.0, "mean_absolute_difference_in_changes_between_members_as_percent_of_their_mean_size": 42.5}, "B2GP-PLYP-D3(BJ) against ωB97M-V": {"on_each_member's_sign": {"agree": 3, "disagree": 0}, "on_each_pair's_order": {"agree": 3, "disagree": 0}, "mean_difference": 0.0967, "mean_absolute_difference_as_percent_of_the_mean_size": 1.8, "mean_absolute_difference_in_changes_between_members_as_percent_of_their_mean_size": 4.1}}}]}